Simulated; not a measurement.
{"formula": "BeO", "space_group": "P6_3mc", "property": "relaxed structure and ground state", "method": {"name": "LAK", "program": "VASP 6.6.1", "in_general": "The crystal is relaxed with density functional theory in VASP, a plane-wave PAW code, using LAK, a meta-GGA functional, with spin. DFT starts from a learned potential's guess (PET-MAD or PET-OMat) where that lies near the starting structure, and from the starting structure too where the guess goes far. A few collinear magnetic orders are tried wherever a moment survives, and the relaxation keeps the starting symmetry unless such an order lowers it. All this is at 0 K, for perfectly ordered crystals, without zero-point energy, spin–orbit coupling, a Hubbard U or long-range dispersion forces. VASP gives the energies, forces and stresses, and our own optimiser moves the atoms and the cell, with the stress corrected for the finite cutoff."}, "structure": {"cell": {"a": 2.703, "c": 4.39}, "sites": [["Be", "2b", "1/3", "2/3", 0], ["O", "2b", "1/3", "2/3", 0.3779]], "relaxed_in": "LAK", "starting_structure": "a measured one from the Crystallography Open Database", "before_relaxation": {"space_group": "P6_3mc", "cell": {"a": 2.698, "c": 4.38}, "sites": [["Be", "2b", "1/3", "2/3", 0], ["O", "2b", "1/3", "2/3", 0.378]]}}, "values": {"volume_Å3_per_atom": 6.94, "density_g_per_cm3": 2.99, "formation_energy_eV_per_atom": -2.921, "band_gap_eV": 8.88, "least_direct_gap_eV": 8.88, "magnetic_order": "none"}, "measured": ["Measured at an unlisted temperature: a = 2.698 Å and c = 4.380 Å (Wyckoff, Crystal Structures, volume 1, 1963; COD 9008861). The relaxed volume is 0.6% larger. In the measured cell, the relaxed fractional coordinates put every atom within 0.01 Å of its measured place."], "notes_on_the_results": {"notes": ["Relaxed BeO: space group P6_3mc, 4 atoms in the primitive cell, 6.94 Å³ per atom, 2.99 g/cm³", "Neighbours: Be has 4 O (3 at 1.65 and 1 at 1.66 Å) [BeO₄ tetrahedron]. O has 4 Be (3 at 1.65 and 1 at 1.66 Å). The shortest Be–Be distance is 2.69 Å.", "Formation energy: −2.921 eV per atom, from hcp Be (space group P6_3/mmc) and O₂ molecules.", "Magnetism: no moments survive from a start with parallel spins.", "Band gap (LAK): 8.88 eV, direct, at Γ."]}, "run_times": {"this_calculation": ["VASP, LAK single point, 2 runs (4 atoms): 18 s (847 k-points) and 20 s (245 k-points, spin-polarised, light settings) on 4 vCPUs (AMD EPYC).", "The learned potential PET-OMat, finite-difference Hessian to precondition DFT's relaxation (4 atoms): 9 s on 4 vCPUs (AMD EPYC).", "VASP, LAK relaxation (4 atoms, 245 k-points, 3 steps): 35 s on 4 vCPUs (AMD EPYC).", "VASP, LAK single point with band energies (4 atoms, 486 k-points, bands at 177 k-points): 54 s on 4 vCPUs (AMD EPYC).", "Together these used 9.1 vCPU-minutes."]}}